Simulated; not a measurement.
{"formula": "ScZr2Si2", "space_group": "P4/mbm", "property": "Bader charges", "method": {"name": "r²SCAN, with Bader's analysis of the density", "program": "our DFT code", "known_error": "In our tests on over 100 crystals, our DFT code's and VASP's mean charges of an element differed by 0.01 e in the median, and by about 0.3 e at most, in perchlorates, where our DFT code's match a calculation with all the electrons."}, "notes": ["A Bader charge is not an oxidation state: in a salt it's usually smaller, and in an alloy it also counts how the atoms share the space.", "Our own script averages the atoms' charges, and gives any maximum of the density on a bond between two like atoms of a non-metal or metalloid to those atoms.", "Electrons between the atoms, as in an electride, count as an atom's unless the density has a maximum there."], "caution": "The crystal's structure or ground state is in some doubt; see the notes after the results.", "structure": {"cell": {"a": 7.08, "c": 3.751}, "sites": [["Sc", "2a", 0, 0, 0], ["Zr", "4h", 0.1708, 0.6708, 0.5], ["Si", "4g", 0.3765, 0.8765, 0]], "relaxed_in": "r²SCAN", "starting_structure": "a calculated one from the Alexandria database"}, "values": {"mean_charges_e": {"Sc": 1.35, "Zr": 1.1, "Si": -1.77}, "mean_basin_volumes_Å3": {"Sc": 12.2, "Zr": 17.4, "Si": 23.5}}, "ground_state": {"method": "r²SCAN", "program": "our DFT code", "energy_above_hull_meV_per_atom": 21, "magnetic_order": "ferromagnetic", "kind_of_order_is_decided_in_this_method": false}, "notes_on_the_results": {"notes": ["The remaining notes are on the crystal's structure and ground state.", "The magnetic order is undecided, since a rougher run with opposed spins, which are slight within the atomic spheres, ended near or below parallel spins and wasn't followed up. DFT often gives a metal weak moments that the real one lacks, so this one's may not be real."]}, "run_times": {"this_property": ["Our DFT code, r²SCAN single point with Bader charges (10 atoms, 450 k-points, spin-polarised): 72 s on 4 vCPUs (AMD EPYC)."]}}